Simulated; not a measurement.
{"formula": "TiNb3O6", "space_group": "R-3", "property": "surface energy and band edges", "of": {"face": "(2 1 -3 4)", "termination": "TiNb3O6, with TiNb3O6 at 0.26 Å beneath it as cut"}, "method": {"name": "r²SCAN+U (U = 1.4 eV on Ti) on a slab", "program": "dft", "known_error": "In our r²SCAN tests on ten faces, ionisation energies were 0.8 eV too low on average and up to 1.7 (MgO and ZnO), and seven faces' affinities 0.4 eV off on average and up to 1.2; the surface energy is untested. No slab in those tests had a U."}, "notes": ["The band edges given are the crystal's own.", "The surface stress is rough: in our test on one face of a metal, it went from 0.8 to 1.9 N/m with the mesh and the thickness.", "With a U, the d or f electrons at a face may have several states, and no other was sought.", "The slab is bare and stoichiometric. A learned potential (PET-OMat) chose its cut and starting positions, from which r²SCAN+U relaxed it, with its middle held. A reconstruction may have been missed.", "The remaining notes are on the crystal's structure and ground state.", "In our tests on oxides, the gap in r²SCAN with a U missed measured ones by 0.5 eV on average, and was about as often too wide as too narrow."], "caution": "Some of these results are doubtful; see the notes after them.", "values": {"surface_energy_J_per_m2": 1.42, "ionisation_energy_eV": 3.97, "electron_affinity_eV": 3.21, "work_function_eV": 3.22, "gap_at_face_eV": 0.0, "tensile_surface_stress_averaged_over_directions_N_per_m": 1.3, "outer_atoms_move_out_from_slab_middle_A": {"O": {"least": -0.05, "greatest": 0.42}, "Nb": {"least": -0.37, "greatest": -0.04}, "Ti": -0.26}}, "structure": {"cell": {"a": 7.933, "c": 14.421}, "sites": [["Ti", "6c", 0, 0, 0.2266], ["Nb", "18f", 0.0215, 0.2169, 0.4223], ["O", "18f", 0.0271, 0.2063, 0.6732], ["O", "18f", 0.0768, 0.2377, 0.1666]], "relaxed_in": "r²SCAN+U (U = 1.4 eV on Ti)", "starting_structure": "a calculated one from the Materials Project", "slab": {"atoms": 160, "thickness_A": 16.9, "surface_cell": {"a": 6.64, "b": 18.94, "gamma": 81.4}}}, "ground_state": {"method": "r²SCAN+U", "program": "dft", "energy_above_hull_meV_per_atom": 0, "magnetic_order": "none"}, "notes_on_the_results": {"notes": ["The face has states of its own at the Fermi level. Moments or a larger reconstruction could open a gap and lower the energy.", "A calculation of the band edges in HSE06 failed.", "The surface stress isn't converged with thickness: a thinner slab gives 1.0 N/m.", "The cut breaks 8.0 Nb–O (2.05 to 2.22 Å), 6.4 Nb–Nb (2.78 to 2.84 Å) and 3.2 Ti–O (1.88 to 2.11 Å) bonds per nm², for the two new faces together.", "Another cut of this face gives 1.27 J/m²."]}, "run_times": {"this_property": ["The learned potential PET-OMat, first guess at the structure, which DFT may not use (20 atoms): 8 s on 4 vCPUs (Intel Xeon).", "The learned potential PET-OMat, screening and relaxations of candidate slabs, 4 runs: from 2.3 min (at most 128 atoms, 1 face) to 11 min (at most 128 atoms, 14 faces) on 16 vCPUs (AMD EPYC), summing to 20 min.", "r²SCAN+U relaxation in a fixed cell, 4 runs (cell with vacuum): from 2.4 min (40 atoms, 16 k-points, 6 steps) to 8.6 min (100 atoms, 12 k-points, 5 steps) on 16 vCPUs (AMD EPYC), summing to 21 min.", "r²SCAN+U relaxation in a fixed cell, 5 runs (cell with vacuum): from 7.6 min (100 atoms, 12 k-points, 4 steps) to 70 min (160 atoms, 12 k-points, 10 steps) on 32 vCPUs, summing to 2.9 h.", "r²SCAN+U single point, 10 runs: from 18 s (20 atoms, 160 k-points) to 6.7 min (100 atoms, 15 k-points, cell with vacuum) on 16 vCPUs (AMD EPYC), summing to 21 min.", "r²SCAN+U single point, 2 runs (20 atoms): 36 s (135 k-points) and 39 s (150 k-points) on 4 vCPUs (AMD EPYC).", "r²SCAN+U single point, 4 runs (cell with vacuum): from 3.4 min (100 atoms, 10 k-points) to 14 min (160 atoms, 27 k-points) on 32 vCPUs, summing to 35 min.", "r²SCAN+U single point with band energies (60 atoms, 25 k-points, bands at 20 k-points, cell with vacuum): 2.2 min on 16 vCPUs (AMD EPYC).", "r²SCAN+U single point with band energies, 2 runs (20 atoms, bands at 1 k-point): 9 s (4×4×4 k-mesh) and 10 s (80 k-points) on 4 vCPUs (AMD EPYC).", "r²SCAN+U single point with band energies, 3 runs (cell with vacuum): from 2.5 min (100 atoms, 15 k-points, bands at 17 k-points) to 30 min (160 atoms, 27 k-points, bands at 11 k-points) on 32 vCPUs, summing to 42 min.", "HSE06 single point, 3 runs: from 40 s (20 atoms, 4×4×4 k-mesh) to 52 min (60 atoms, 6 k-points, cell with vacuum) on 16 vCPUs, summing to 71 min.", "HSE06 single point (100 atoms, 3 k-points, cell with vacuum): 73 min on 32 vCPUs (Intel Xeon).", "HSE06 single point, out of memory (100 atoms, 8 k-points, cell with vacuum): 62 s on 16 vCPUs (AMD EPYC).", "Together these used 208 vCPU-hours.", "These runs were for 4 cuts of its faces together."]}}